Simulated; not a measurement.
{"formula": "CdBi2", "space_group": "C2/m", "property": "electric field gradients and quadrupole couplings", "method": {"name": "r²SCAN+rVV10", "program": "dft", "known_error": "In our tests on 74 crystals, 83 quadrupole couplings of various elements lay typically 10% from the measured ones, and within 25% four times in five, though small ones can be far off."}, "notes": ["The gradients are for atoms at rest. Vzz is the tensor's principal value of largest size. A coupling is the size of eQVzz/h, for the isotope's tabulated quadrupole moment Q (Stone, IAEA, INDC(NDS)-0833, 2021, and for Bi arXiv:2503.19488). A site's number counts its element's sites in the structure's order. The gradients are calculated with harder PAW data than usual, which can change the gradients at elements other than Bi by about a tenth.", "Spin–orbit coupling is left out, which can move the gradients at and beside Bi. In our tests it moved some heavy elements' by next to nothing, and Bi's in Bi₂Se₃ by over half."], "caution": "Some of these results are doubtful; see the notes after them.", "structure": {"cell": {"a": 13.279, "b": 4.328, "c": 6.3, "beta": 99.33}, "sites": [["Cd", "4i", 0.1917, 0, 0.3386], ["Bi", "4i", 0.1595, 0, 0.8184], ["Bi", "4i", 0.4841, 0, 0.7495]], "relaxed_in": "r²SCAN+rVV10", "starting_structure": "a calculated one from the Open Quantum Materials Database"}, "values": {"sites": {"Cd": {"Vzz_1e21_V_per_m2": -2.42, "asymmetry": 0.35}, "Bi1": {"Vzz_1e21_V_per_m2": 9.88, "asymmetry": 0.49, "Vzz_axis": "at 82° to its shortest bond (to Cd)", "isotope": "209Bi", "quadrupole_coupling_size_MHz": 101, "highest_NQR_line_MHz": 16.5}, "Bi2": {"Vzz_1e21_V_per_m2": 6.67, "asymmetry": 0.5, "Vzz_axis": "along c (towards a neighbouring Bi)", "isotope": "209Bi", "quadrupole_coupling_size_MHz": 68.1, "highest_NQR_line_MHz": 11.1}}}, "ground_state": {"method": "r²SCAN+rVV10", "program": "dft", "energy_above_hull_meV_per_atom": 91, "magnetic_order": "none"}, "notes_on_the_results": {"notes": ["At Bi2, a coarser mesh of k-points changes the gradient by 9%.", "By Löwdin's projections, Bi1's p orbital along the axis of Vzz holds 1.08 electrons, and the two across it 1.22 each on average; Bi2's p orbital along the axis of Vzz holds 1.02 electrons, and the two across it 1.16 each on average. These counts move charge from anions to cations, so they compare only between sites with like neighbours, and to about 0.03 electron. In our tests an imbalance of under 0.2 electron followed the gradient poorly.", "At Cd, a coarser mesh of k-points may change the gradient by up to a quarter, or by 0.04 × 10²¹ V/m² where it is small.", "The remaining notes are on the crystal's structure and ground state.", "Another structure of this formula, one built by analogy with a form of CdAs₂, in space group I4_122, lies 24 meV per atom below the crystal.", "Spin–orbit coupling takes the ground state's density of states at the Fermi level from 0.49 to 0.61 per eV per atom."]}, "run_times": {"this_property": ["r²SCAN+rVV10 single point with electric field gradients, 2 runs (6 atoms, 800 eV cutoff): 41 s (1,152 k-points) and 71 s (2,304 k-points) on 16 vCPUs (AMD EPYC).", "r²SCAN+rVV10 single point (6 atoms, 576 k-points): 13 s on 16 vCPUs (AMD EPYC).", "Together these used 33 vCPU-minutes."]}}